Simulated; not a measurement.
{"fragment": "CH3CH(CH3)NC(CH3)N", "formula": "C5H10N2", "face": "θ-CuAl₂(001)", "about": "Part of a network of reactions for the thermal atomic layer deposition of CuAl2 on itself. The slab was cut from the crystal at rev-vdW-DF2's lattice (a = 6.044, c = 4.870 Å), and is 7.1 Å thick, with its lowest 55% of atoms held and Al outermost. In rev-vdW-DF2 it had the lowest surface energy of 29 endings of 9 low-index faces that aren't polar, each in its smallest cell, at chemical potentials midway between those of the film's equilibria with its two neighbouring solids. In rev-vdW-DF2's tests of this slab with Cl, CO and an adatom, a finer k-mesh than the energies' moved an energy of adsorption by up to 0.07 eV (5.8%), a wider cell (where the site was the same) by 0.02 eV (1.8%), and more held layers by 0.10 eV (8.0%), where the percentages are of those energies' mean size. The film is taken to be this form of the crystal, though it may grow in another, or be amorphous.", "method": "Plane-wave PAW DFT. rev-vdW-DF2 made the structures and vibrations, from starts that learned potentials proposed, and r²SCAN+rVV10, optB88-vdW and RPBE are single points on those structures. optB88-vdW is close kin to rev-vdW-DF2, so their agreement shows little, and RPBE has no dispersion, so it binds large fragments too weakly. A star marks what is adsorbed. Each fragment is alone in its cell on a clean face, where a film that grows is crowded and rough. Energies are electronic, with no zero-point energy unless they say so. The slab is Al64Cu24, with its lowest 48 atoms held, in a cell of 1.46 nm² by 25 Å, with a dipole correction. Its k-mesh is 3×3 for structures and 3×3 for energies, which are extrapolated from a Gaussian smearing of 0.2 eV. Each energy had a search for lower electronic states. rev-vdW-DF2's also tested for a magnet, and the other methods have spin only where it found one. Free molecules and solids were relaxed in rev-vdW-DF2 too, in cells and meshes of their own, and each method has one cutoff for them and the slab. Atoms count as bonded within 1.22 times the sum of their covalent radii plus 0.1 Å, and hollows of different stacking aren't told apart. Wavenumbers are with the slab held still, so by the reduced mass the stretch of a bond to one of its atoms is too low, by up to about half where that atom is much the lighter.", "search": "The learned potential PET-MAD relaxed 112 starts, which were made by docking it at random sites. It then tried 96 changes to the lowest. Another learned potential relaxed 144 more starts. DFT relaxed 5 of the proposed structures.", "known_errors": ["Against 9 binding energies of H, O and small molecules on Ru, Rh and Ir, derived from measurements, the mean absolute error was 0.33 eV (29% of the mean size) in rev-vdW-DF2, 0.49 (43%) in r²SCAN+rVV10, 0.33 (29%) in optB88-vdW and 0.29 (25%) in RPBE. In rev-vdW-DF2, all of them were too strong. RPBE's error is mostly that of NH₃ and two alkanes, which it binds too weakly or not at all. In rev-vdW-DF2, 7 differences between them of over 0.2 eV (0.61 on average) were 25% off, and 100% had the right sign. So rev-vdW-DF2 missed our pass mark (0.2 eV and 25%, with differences under 50% off and 85% right in sign). Trends between faces are barely tested. No measured case had a halogen, a precursor or a large ligand, or was on Mo or a compound.", "A random 75 early fragments were searched again, about three times as hard and from another seed. In rev-vdW-DF2 that found a state over 0.1 eV lower (3% of a mean formation energy) in 6 of them, by at most 0.8 eV. The larger ones among them had had about 50 to 65 starts on PET-MAD, where later ones have 112."], "formation_energy_eV": {"reaction": "5 CH4(g) + 2 NH3(g) → CH3CH(CH3)NC(CH3)N* + 8 H2(g)", "rev-vdW-DF2": 2.48, "r²SCAN+rVV10": 2.95, "optB88-vdW": 2.24, "RPBE": 4.49, "range": "2.25 eV, 74% of their mean size (0.71 eV without RPBE)", "signs": "agree"}, "in_rev-vdW-DF2": {"bonded": "N to 2 Al; N to 1 Al", "bonds_to_the_slab_Å": {"N6–Al(s)": [1.89, 1.89], "N7–Al(s)": [1.98]}, "own_bonds_Å": {"C1–C5": 1.51, "C5–N6": 1.36, "C5–N7": 1.32, "N7–C8": 1.48, "C8–C10": 1.53, "C8–C14": 1.53}, "bader_charge_e": -1.75, "bader_charges_e": {"C1": 0.01, "C5": 1.01, "N6": -1.83, "N7": -1.35, "C8": 0.34, "C10": 0.01, "C14": 0.01}, "work_function_eV": {"clean": 4.06, "with_it": 3.35}, "largest_move_of_a_slab_atom_Å": 0.39, "poses_and_their_eV_above_it_on_the_structures_mesh": [["N to 2 Al; N to 1 Al", 0.0], ["C to 1 Al; N to 3 Al; N to 1 Al", 0.04], ["N to 3 Al; N to 1 Al", 0.12]], "structure_Å": "C1 0.00 0.00 3.63; H2 -0.53 -0.93 3.42; H3 -0.65 0.64 4.24; H4 0.90 -0.22 4.21; C5 0.32 0.68 2.31; N6 -0.27 0.17 1.20; N7 1.14 1.71 2.21; C8 1.73 2.32 3.42; H9 1.22 1.90 4.30; C10 1.49 3.83 3.43; H11 2.02 4.32 2.60; H12 0.41 4.05 3.34; H13 1.85 4.26 4.38; C14 3.22 1.98 3.52; H15 3.38 0.89 3.50; H16 3.64 2.38 4.46; H17 3.78 2.42 2.68; Al(s) 0.68 -0.92 -0.01; Al(s) -1.33 1.14 -0.04; Al(s) 1.60 2.18 0.34"}, "run_times": ["a search for a fragment's poses with the learned potential PET-MAD (105 atoms): 689 s on 16 vCPUs (AMD EPYC).", "relaxations with a learned potential, and not DFT (105 atoms): 24 s on one shared H100.", "rev-vdW-DF2 relaxation of a slab, 6 runs (88 to 105 atoms): 45 to 2,466 s each on 16 vCPUs (AMD EPYC, Intel Xeon).", "rev-vdW-DF2 single point on a slab, with a search for lower electronic states, 4 runs (88 to 105 atoms): 29 to 798 s each on 16 vCPUs (AMD EPYC, Intel Xeon).", "r²SCAN+rVV10 single point on a slab, with a search for lower electronic states, 2 runs (88 to 105 atoms): 112 to 246 s each on 16 vCPUs (AMD EPYC, Intel Xeon).", "optB88-vdW single point on a slab, with a search for lower electronic states, 2 runs (88 to 105 atoms): 32 to 65 s each on 16 vCPUs (AMD EPYC, Intel Xeon).", "RPBE single point on a slab, with a search for lower electronic states, 2 runs (88 to 105 atoms): 34 to 65 s each on 16 vCPUs (AMD EPYC, Intel Xeon).", "rev-vdW-DF2 force constants of an adsorbate by finite differences in the DFT code, 3 runs (105 atoms): 898 to 1,762 s each on 16 vCPUs (AMD EPYC, Intel Xeon)."]}